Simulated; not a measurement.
{"formula": "NiRh5", "space_group": "Pmmm", "property": "Bader charges", "method": {"name": "r²SCAN, with Bader's analysis of the density", "program": "our DFT code", "known_error": "In our tests on over 100 crystals, our DFT code's and VASP's mean charges of an element differed by 0.01 e in the median, and by about 0.3 e at most, in perchlorates, where our DFT code's match a calculation with all the electrons."}, "notes": ["Sites are numbered by element in the order of the structure's list, and are given only where an element's atoms differ by 0.05 e or more.", "A Bader charge is not an oxidation state: in a salt it's usually smaller, and in an alloy it also counts how the atoms share the space.", "Our own script averages the atoms' charges, and gives any maximum of the density on a bond between two like atoms of a non-metal or metalloid to those atoms.", "Electrons between the atoms, as in an electride, count as an atom's unless the density has a maximum there.", "The remaining notes are on the crystal's structure and ground state.", "r²SCAN can give a metal moments that are too large, or that the real one lacks, and can choose the wrong order."], "values": {"mean_charges_e": {"Ni": 0.23, "Rh": -0.05}, "charges_of_unlike_sites_e": {"Rh1": -0.02, "Rh2": -0.02, "Rh3": -0.08}, "mean_basin_volumes_Å3": {"Ni": 10.5, "Rh": 13.9}}, "structure": {"cell": {"a": 2.672, "b": 3.757, "c": 7.953}, "sites": [["Ni", "1a", 0, 0, 0], ["Rh", "1h", 0.5, 0.5, 0.5], ["Rh", "2q", 0, 0, 0.3276], ["Rh", "2t", 0.5, 0.5, 0.1606]], "relaxed_in": "r²SCAN", "starting_structure": "a calculated one from the Alexandria database"}, "ground_state": {"method": "r²SCAN", "program": "our DFT code", "energy_above_hull_meV_per_atom": 25, "magnetic_order": "antiferromagnetic"}, "run_times": {"this_property": ["Our DFT code, r²SCAN single point with Bader charges (12 atoms, 560 k-points, spin-polarised): 91 s on 16 vCPUs (Intel Xeon)."]}}